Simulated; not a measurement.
{"series": "A free film of monoclinic (P2₁/c) ZrO2 with (111) faces, 5 layers of cations thick, at its crystal's own lattice, with n × (H2O taken up) on each face of the cell", "what_changes": "the number n", "about": "These values are gathered from the members' own records, and the series may have further members that aren't given here. A pair of members is compared in the methods that have both. The methods disagree on it if two put it in opposite orders, each by more than any stated margin, and it's otherwise too close to tell if one is within that margin. Signs are counted likewise. A percentage is null where the mean size is within the margin. Agreement between methods doesn't show that they're right.", "quantities": [{"quantity": "the mean surface energy of its two faces, against free H2O at 0 K, in J/m²", "methods_and_checks": ["Single points, in VASP unless another code is named, on r²SCAN+rVV10 structures that the learned potential PET-MAD searched, at 0 K with static nuclei. One-shot HSE06 is HSE06's energy and levels on r²SCAN+rVV10's orbitals, without self-consistency. r²SCAN+rVV10's adsorption energies of water, with no vibrations, against 10 heats measured on oxides' powders: 39% off on average (our mark is 25%), and 10 are too large in size; the changes between them are 59% off (mark 50%), and 26 of 33 go the right way. This missed our marks. r²SCAN+rVV10's adsorption energies of water and ammonia, with no vibrations, against 6 from thermal desorption off single faces of TiO2 and MgO: 24% off on average (our mark is 25%), and 5 are too large in size; the changes between them are 40% off (mark 50%), and 6 of 6 go the right way. This met our marks. r²SCAN+rVV10's surface energies with water, against 7 measured on powders: 62% off on average (our mark is 25%), and 0 are too large in size; the changes between them are 92% off (mark 50%), and 13 of 17 go the right way. This missed our marks. A search with twice the effort, from another seed, found a lower form, by over 0.02 J/m², in 3 of 34 films with an ending or moved ions that keep their phase. The largest gain was 0.09 J/m², or 8% of their mean surface energy. The records give the forms so found, but a film with no such start may have missed as much."], "members": [{"member": "n = 1", "r²SCAN+rVV10": 1.004, "r²SCAN": 0.825, "PBEsol": 0.774, "LDA": 0.877, "one-shot HSE06": 0.779}, {"member": "n = 2", "r²SCAN+rVV10": 0.471, "r²SCAN": 0.343, "PBEsol": 0.282, "LDA": 0.239, "one-shot HSE06": 0.355}, {"member": "n = 3", "r²SCAN+rVV10": 0.112, "r²SCAN": 0.032, "PBEsol": -0.02, "LDA": -0.195, "one-shot HSE06": 0.092}, {"member": "n = 4", "r²SCAN+rVV10": -0.164, "r²SCAN": -0.193, "PBEsol": -0.229, "LDA": -0.511, "one-shot HSE06": -0.07}, {"member": "n = 5", "note": "Some of its molecules are on no cation, and its levels depend on how those are turned, so they aren't compared.", "r²SCAN+rVV10": -0.441, "r²SCAN": -0.438, "PBEsol": -0.528, "LDA": -0.939, "one-shot HSE06": -0.29}, {"member": "n = 6", "note": "It lies on another cut of the crystal than the one that breaks the fewest bonds, on which it ended higher or left its phase. Its cut leaves part of a rumpled layer on each face, so each of its layers here joins parts of two. Like films may lie on either cut, and a difference between them can be mainly due to that. The bare film that its change counts from lies on another cut of the crystal, so that change includes rearranging the film from one cut to the other. Some of its molecules are on no cation, and its levels depend on how those are turned, so they aren't compared.", "r²SCAN+rVV10": -0.723, "r²SCAN": -0.682, "PBEsol": -0.764, "LDA": -1.293, "one-shot HSE06": -0.467}], "agreement": {"margin": 0.02, "all methods": {"on_each_member's_sign": {"agree": 5, "disagree": 1}, "on_each_pair's_order": {"agree": 15, "disagree": 0}}, "r²SCAN against r²SCAN+rVV10": {"on_each_member's_sign": {"agree": 6, "disagree": 0}, "on_each_pair's_order": {"agree": 15, "disagree": 0}, "mean_difference": -0.062, "mean_absolute_difference_as_percent_of_the_mean_size": 15.8, "mean_absolute_difference_in_changes_between_members_as_percent_of_their_mean_size": 13.3}, "PBEsol against r²SCAN+rVV10": {"on_each_member's_sign": {"agree": 5, "disagree": 0, "too_close_to_tell": 1}, "on_each_pair's_order": {"agree": 15, "disagree": 0}, "mean_difference": -0.124, "mean_absolute_difference_as_percent_of_the_mean_size": 25.5, "mean_absolute_difference_in_changes_between_members_as_percent_of_their_mean_size": 11.7}, "LDA against r²SCAN+rVV10": {"on_each_member's_sign": {"agree": 5, "disagree": 1}, "on_each_pair's_order": {"agree": 15, "disagree": 0}, "mean_difference": -0.347, "mean_absolute_difference_as_percent_of_the_mean_size": 71.4, "mean_absolute_difference_in_changes_between_members_as_percent_of_their_mean_size": 26.2}, "one-shot HSE06 against r²SCAN+rVV10": {"on_each_member's_sign": {"agree": 6, "disagree": 0}, "on_each_pair's_order": {"agree": 15, "disagree": 0}, "mean_difference": 0.0233, "mean_absolute_difference_as_percent_of_the_mean_size": 29.6, "mean_absolute_difference_in_changes_between_members_as_percent_of_their_mean_size": 28.5}}}, {"quantity": "the film's energy over the compound's usual crystal, against free H2O at 0 K, in meV per cation", "methods_and_checks": ["Single points, in VASP unless another code is named, on r²SCAN+rVV10 structures that the learned potential PET-MAD searched, at 0 K with static nuclei. One-shot HSE06 is HSE06's energy and levels on r²SCAN+rVV10's orbitals, without self-consistency. r²SCAN+rVV10's adsorption energies of water, with no vibrations, against 10 heats measured on oxides' powders: 39% off on average (our mark is 25%), and 10 are too large in size; the changes between them are 59% off (mark 50%), and 26 of 33 go the right way. This missed our marks. r²SCAN+rVV10's adsorption energies of water and ammonia, with no vibrations, against 6 from thermal desorption off single faces of TiO2 and MgO: 24% off on average (our mark is 25%), and 5 are too large in size; the changes between them are 40% off (mark 50%), and 6 of 6 go the right way. This met our marks. r²SCAN+rVV10's surface energies with water, against 7 measured on powders: 62% off on average (our mark is 25%), and 0 are too large in size; the changes between them are 92% off (mark 50%), and 13 of 17 go the right way. This missed our marks. A search with twice the effort, from another seed, found a lower form, by over 0.02 J/m², in 3 of 34 films with an ending or moved ions that keep their phase. The largest gain was 0.09 J/m², or 8% of their mean surface energy. The records give the forms so found, but a film with no such start may have missed as much."], "members": [{"member": "n = 1", "r²SCAN+rVV10": 309.8, "r²SCAN": 254.3, "PBEsol": 238.6, "LDA": 270.4, "one-shot HSE06": 240.1}, {"member": "n = 2", "r²SCAN+rVV10": 145.3, "r²SCAN": 105.9, "PBEsol": 87.1, "LDA": 73.6, "one-shot HSE06": 109.4}, {"member": "n = 3", "r²SCAN+rVV10": 34.6, "r²SCAN": 10.0, "PBEsol": -6.3, "LDA": -60.3, "one-shot HSE06": 28.3}, {"member": "n = 4", "r²SCAN+rVV10": -50.5, "r²SCAN": -59.6, "PBEsol": -70.7, "LDA": -157.5, "one-shot HSE06": -21.7}, {"member": "n = 5", "note": "Some of its molecules are on no cation, and its levels depend on how those are turned, so they aren't compared.", "r²SCAN+rVV10": -135.9, "r²SCAN": -135.0, "PBEsol": -162.9, "LDA": -289.5, "one-shot HSE06": -89.4}, {"member": "n = 6", "note": "It lies on another cut of the crystal than the one that breaks the fewest bonds, on which it ended higher or left its phase. Its cut leaves part of a rumpled layer on each face, so each of its layers here joins parts of two. Like films may lie on either cut, and a difference between them can be mainly due to that. The bare film that its change counts from lies on another cut of the crystal, so that change includes rearranging the film from one cut to the other. Some of its molecules are on no cation, and its levels depend on how those are turned, so they aren't compared.", "r²SCAN+rVV10": -222.9, "r²SCAN": -210.3, "PBEsol": -235.6, "LDA": -398.7, "one-shot HSE06": -144.2}], "agreement": {"margin": 3.0, "all methods": {"on_each_member's_sign": {"agree": 5, "disagree": 1}, "on_each_pair's_order": {"agree": 15, "disagree": 0}}, "r²SCAN against r²SCAN+rVV10": {"on_each_member's_sign": {"agree": 6, "disagree": 0}, "on_each_pair's_order": {"agree": 15, "disagree": 0}, "mean_difference": -19.2, "mean_absolute_difference_as_percent_of_the_mean_size": 15.8, "mean_absolute_difference_in_changes_between_members_as_percent_of_their_mean_size": 13.3}, "PBEsol against r²SCAN+rVV10": {"on_each_member's_sign": {"agree": 5, "disagree": 1}, "on_each_pair's_order": {"agree": 15, "disagree": 0}, "mean_difference": -38.4, "mean_absolute_difference_as_percent_of_the_mean_size": 25.6, "mean_absolute_difference_in_changes_between_members_as_percent_of_their_mean_size": 11.7}, "LDA against r²SCAN+rVV10": {"on_each_member's_sign": {"agree": 5, "disagree": 1}, "on_each_pair's_order": {"agree": 15, "disagree": 0}, "mean_difference": -107.0, "mean_absolute_difference_as_percent_of_the_mean_size": 71.5, "mean_absolute_difference_in_changes_between_members_as_percent_of_their_mean_size": 26.2}, "one-shot HSE06 against r²SCAN+rVV10": {"on_each_member's_sign": {"agree": 6, "disagree": 0}, "on_each_pair's_order": {"agree": 15, "disagree": 0}, "mean_difference": 7.02, "mean_absolute_difference_as_percent_of_the_mean_size": 29.6, "mean_absolute_difference_in_changes_between_members_as_percent_of_their_mean_size": 28.5}}}, {"quantity": "the film's gap, in eV", "methods_and_checks": ["Single points, in VASP unless another code is named, on r²SCAN+rVV10 structures that the learned potential PET-MAD searched, at 0 K with static nuclei. One-shot HSE06 is HSE06's energy and levels on r²SCAN+rVV10's orbitals, without self-consistency. The crystals' ionisation energies in HSE06, one-shot or self-consistent, against 9 from photoemission on oxides and GaN: 7% off on average (our mark is 10%), and 3 are too large in size; the changes between them are 71% off (mark 50%), and 24 of 27 go the right way. This missed our marks. A search with twice the effort, from another seed, found a lower form, by over 0.02 J/m², in 3 of 34 films with an ending or moved ions that keep their phase. The largest gain was 0.09 J/m², or 8% of their mean surface energy. The records give the forms so found, but a film with no such start may have missed as much. With hydrogen on the faces, the levels depend on which of several nearly tied arrangements is lowest. In 33 of our first 94 watered films with several forms, those within 0.1 eV of each other differed by over 0.5 eV in the vacuum's step, and by up to 1.9 eV, or 30% of an ionisation energy. One-shot gaps are wider than self-consistent ones by 10% in TiO2, 32% in CeO2, and within 5% of them in our other compounds that had both."], "members": [{"member": "n = 1", "r²SCAN+rVV10": 4.29, "one-shot HSE06": 5.47}, {"member": "n = 2", "r²SCAN+rVV10": 4.29, "one-shot HSE06": 5.46}, {"member": "n = 3", "r²SCAN+rVV10": 4.32, "one-shot HSE06": 5.49}, {"member": "n = 4", "r²SCAN+rVV10": 4.3, "one-shot HSE06": 5.48}, {"member": "n = 5", "note": "Some of its molecules are on no cation, and its levels depend on how those are turned, so they aren't compared."}, {"member": "n = 6", "note": "It lies on another cut of the crystal than the one that breaks the fewest bonds, on which it ended higher or left its phase. Its cut leaves part of a rumpled layer on each face, so each of its layers here joins parts of two. Like films may lie on either cut, and a difference between them can be mainly due to that. The bare film that its change counts from lies on another cut of the crystal, so that change includes rearranging the film from one cut to the other. Some of its molecules are on no cation, and its levels depend on how those are turned, so they aren't compared."}], "agreement": {"margin": 0.05, "one-shot HSE06 against r²SCAN+rVV10": {"on_each_member's_sign": {"agree": 4, "disagree": 0}, "on_each_pair's_order": {"agree": 0, "disagree": 0, "too_close_to_tell": 6}, "mean_difference": 1.18, "mean_absolute_difference_as_percent_of_the_mean_size": 27.3, "mean_absolute_difference_in_changes_between_members_as_percent_of_their_mean_size": null}}}, {"quantity": "the crystal's ionisation energy through the film's faces, as their mean, in eV", "methods_and_checks": ["Single points, in VASP unless another code is named, on r²SCAN+rVV10 structures that the learned potential PET-MAD searched, at 0 K with static nuclei. One-shot HSE06 is HSE06's energy and levels on r²SCAN+rVV10's orbitals, without self-consistency. The crystals' ionisation energies in HSE06, one-shot or self-consistent, against 9 from photoemission on oxides and GaN: 7% off on average (our mark is 10%), and 3 are too large in size; the changes between them are 71% off (mark 50%), and 24 of 27 go the right way. This missed our marks. A search with twice the effort, from another seed, found a lower form, by over 0.02 J/m², in 3 of 34 films with an ending or moved ions that keep their phase. The largest gain was 0.09 J/m², or 8% of their mean surface energy. The records give the forms so found, but a film with no such start may have missed as much. With hydrogen on the faces, the levels depend on which of several nearly tied arrangements is lowest. In 33 of our first 94 watered films with several forms, those within 0.1 eV of each other differed by over 0.5 eV in the vacuum's step, and by up to 1.9 eV, or 30% of an ionisation energy. One-shot gaps are wider than self-consistent ones by 10% in TiO2, 32% in CeO2, and within 5% of them in our other compounds that had both."], "members": [{"member": "n = 1", "r²SCAN+rVV10": 7.06, "one-shot HSE06": 7.78}, {"member": "n = 2", "r²SCAN+rVV10": 6.86, "one-shot HSE06": 7.59}, {"member": "n = 3", "r²SCAN+rVV10": 6.74, "one-shot HSE06": 7.47}, {"member": "n = 4", "r²SCAN+rVV10": 6.4, "one-shot HSE06": 7.13}, {"member": "n = 5", "note": "Some of its molecules are on no cation, and its levels depend on how those are turned, so they aren't compared."}, {"member": "n = 6", "note": "It lies on another cut of the crystal than the one that breaks the fewest bonds, on which it ended higher or left its phase. Its cut leaves part of a rumpled layer on each face, so each of its layers here joins parts of two. Like films may lie on either cut, and a difference between them can be mainly due to that. The bare film that its change counts from lies on another cut of the crystal, so that change includes rearranging the film from one cut to the other. Some of its molecules are on no cation, and its levels depend on how those are turned, so they aren't compared."}], "agreement": {"margin": 0.05, "one-shot HSE06 against r²SCAN+rVV10": {"on_each_member's_sign": {"agree": 4, "disagree": 0}, "on_each_pair's_order": {"agree": 6, "disagree": 0}, "mean_difference": 0.727, "mean_absolute_difference_as_percent_of_the_mean_size": 10.8, "mean_absolute_difference_in_changes_between_members_as_percent_of_their_mean_size": 1.4}}}, {"quantity": "the energy of the change from the bare film, against free H2O at 0 K, in eV for each (H2O taken up)", "methods_and_checks": ["Single points, in VASP unless another code is named, on r²SCAN+rVV10 structures that the learned potential PET-MAD searched, at 0 K with static nuclei. One-shot HSE06 is HSE06's energy and levels on r²SCAN+rVV10's orbitals, without self-consistency. r²SCAN+rVV10's adsorption energies of water, with no vibrations, against 10 heats measured on oxides' powders: 39% off on average (our mark is 25%), and 10 are too large in size; the changes between them are 59% off (mark 50%), and 26 of 33 go the right way. This missed our marks. r²SCAN+rVV10's adsorption energies of water and ammonia, with no vibrations, against 6 from thermal desorption off single faces of TiO2 and MgO: 24% off on average (our mark is 25%), and 5 are too large in size; the changes between them are 40% off (mark 50%), and 6 of 6 go the right way. This met our marks. r²SCAN+rVV10's surface energies with water, against 7 measured on powders: 62% off on average (our mark is 25%), and 0 are too large in size; the changes between them are 92% off (mark 50%), and 13 of 17 go the right way. This missed our marks. A search with twice the effort, from another seed, found a lower form, by over 0.02 J/m², in 3 of 34 films with an ending or moved ions that keep their phase. The largest gain was 0.09 J/m², or 8% of their mean surface energy. The records give the forms so found, but a film with no such start may have missed as much."], "members": [{"member": "n = 1", "r²SCAN+rVV10": -1.726, "r²SCAN": -1.591, "PBEsol": -1.57, "LDA": -1.981, "one-shot HSE06": -1.43}, {"member": "n = 2", "r²SCAN+rVV10": -1.686, "r²SCAN": -1.537, "PBEsol": -1.543, "LDA": -1.975, "one-shot HSE06": -1.369}, {"member": "n = 3", "r²SCAN+rVV10": -1.492, "r²SCAN": -1.345, "PBEsol": -1.34, "LDA": -1.763, "one-shot HSE06": -1.183}, {"member": "n = 4", "r²SCAN+rVV10": -1.332, "r²SCAN": -1.183, "PBEsol": -1.166, "LDA": -1.565, "one-shot HSE06": -1.012}, {"member": "n = 5", "note": "Some of its molecules are on no cation, and its levels depend on how those are turned, so they aren't compared.", "r²SCAN+rVV10": -1.237, "r²SCAN": -1.097, "PBEsol": -1.117, "LDA": -1.516, "one-shot HSE06": -0.945}, {"member": "n = 6", "note": "It lies on another cut of the crystal than the one that breaks the fewest bonds, on which it ended higher or left its phase. Its cut leaves part of a rumpled layer on each face, so each of its layers here joins parts of two. Like films may lie on either cut, and a difference between them can be mainly due to that. The bare film that its change counts from lies on another cut of the crystal, so that change includes rearranging the film from one cut to the other. Some of its molecules are on no cation, and its levels depend on how those are turned, so they aren't compared.", "r²SCAN+rVV10": -1.175, "r²SCAN": -1.039, "PBEsol": -1.052, "LDA": -1.445, "one-shot HSE06": -0.879}], "agreement": {"margin": 0.03, "all methods": {"on_each_member's_sign": {"agree": 6, "disagree": 0}, "on_each_pair's_order": {"agree": 14, "disagree": 0, "too_close_to_tell": 1}}, "r²SCAN against r²SCAN+rVV10": {"on_each_member's_sign": {"agree": 6, "disagree": 0}, "on_each_pair's_order": {"agree": 15, "disagree": 0}, "mean_difference": 0.143, "mean_absolute_difference_as_percent_of_the_mean_size": 9.9, "mean_absolute_difference_in_changes_between_members_as_percent_of_their_mean_size": 2.7}, "PBEsol against r²SCAN+rVV10": {"on_each_member's_sign": {"agree": 6, "disagree": 0}, "on_each_pair's_order": {"agree": 14, "disagree": 0, "too_close_to_tell": 1}, "mean_difference": 0.143, "mean_absolute_difference_as_percent_of_the_mean_size": 9.9, "mean_absolute_difference_in_changes_between_members_as_percent_of_their_mean_size": 7.9}, "LDA against r²SCAN+rVV10": {"on_each_member's_sign": {"agree": 6, "disagree": 0}, "on_each_pair's_order": {"agree": 14, "disagree": 0, "too_close_to_tell": 1}, "mean_difference": -0.266, "mean_absolute_difference_as_percent_of_the_mean_size": 18.5, "mean_absolute_difference_in_changes_between_members_as_percent_of_their_mean_size": 8.3}, "one-shot HSE06 against r²SCAN+rVV10": {"on_each_member's_sign": {"agree": 6, "disagree": 0}, "on_each_pair's_order": {"agree": 15, "disagree": 0}, "mean_difference": 0.305, "mean_absolute_difference_as_percent_of_the_mean_size": 21.2, "mean_absolute_difference_in_changes_between_members_as_percent_of_their_mean_size": 5.1}}}, {"quantity": "the mean surface stress, in N/m", "methods_and_checks": ["Single points, in VASP unless another code is named, on r²SCAN+rVV10 structures that the learned potential PET-MAD searched, at 0 K with static nuclei. One-shot HSE06 is HSE06's energy and levels on r²SCAN+rVV10's orbitals, without self-consistency. It hasn't been checked against measurements. A search with twice the effort, from another seed, found a lower form, by over 0.02 J/m², in 3 of 34 films with an ending or moved ions that keep their phase. The largest gain was 0.09 J/m², or 8% of their mean surface energy. The records give the forms so found, but a film with no such start may have missed as much."], "members": [{"member": "n = 1", "r²SCAN+rVV10": 2.66}, {"member": "n = 2", "r²SCAN+rVV10": 2.19}, {"member": "n = 3", "r²SCAN+rVV10": 0.71}, {"member": "n = 4", "r²SCAN+rVV10": 0.32}, {"member": "n = 5", "note": "Some of its molecules are on no cation, and its levels depend on how those are turned, so they aren't compared.", "r²SCAN+rVV10": -0.35}, {"member": "n = 6", "note": "It lies on another cut of the crystal than the one that breaks the fewest bonds, on which it ended higher or left its phase. Its cut leaves part of a rumpled layer on each face, so each of its layers here joins parts of two. Like films may lie on either cut, and a difference between them can be mainly due to that. The bare film that its change counts from lies on another cut of the crystal, so that change includes rearranging the film from one cut to the other. Some of its molecules are on no cation, and its levels depend on how those are turned, so they aren't compared.", "r²SCAN+rVV10": -0.4}]}]}